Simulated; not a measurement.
{"formula": "BaCu2MnCl8", "space_group": "C2/m", "property": "refractive index and optical absorption", "method": {"name": "r²SCAN+U+rVV10 by independent particles, moved to HSE06's gap, without excitons, local fields, phonons or spin–orbit coupling", "program": "dft", "known_error": "We have no test on magnets, and in our tests on 54 other crystals with direct gaps over 1.2 eV, it missed the refractive index measured below the gap by 3% on average."}, "notes": ["HSE06 can hold up moments and open a false gap in a compound that is really a metal, as many with one d electron or a mixed valence are.", "The onsets share the error of HSE06's gap. In our tests on 44 magnetic insulators of 3d metals, HSE06 missed the measured gap, mostly an edge of absorption, by 0.7 eV on average, and was usually too wide.", "Coordinates of k are in the reciprocal axes of the conventional cell.", "The remaining notes are on the crystal's structure and ground state.", "r²SCAN binds monovalent Cu in halides too weakly against divalent Cu and the metal, by 0.3 to 0.5 eV for each Cu atom in our tests against measurement. So it makes the real CuCl, CuBr and CuI unstable, and halides with less Cu too stable.", "r²SCAN+U+rVV10 can choose the wrong magnetic order, or give one to a crystal that really has none."], "caution": "Some of these results are doubtful; see the notes after them.", "values": {"refractive_index_at_long_wavelengths": 2.07, "electronic_permittivity": 4.32, "refractive_index_at_589_nm": 1.58, "refractive_index_at_589_nm_by_polarisation": {"at 35° from a": 1.28, "along b": 1.56, "at 33° from c": 1.89}, "birefringence_at_long_wavelengths": 0.309, "birefringence_at_589_nm": 0.61, "abbe_number": null, "onset_of_direct_absorption_at_1_per_μm_eV": 1.61, "onset_above_band_gap_eV": 0.13, "onset_of_direct_absorption_at_10_per_μm_eV": 1.9, "direct_absorption_at_589_nm_per_μm": 30, "efficiency_of_an_ideal_solar_cell_0.5_μm_thick_by_direct_absorption_percent": 27.2}, "structure": {"cell": {"a": 9.332, "b": 7.194, "c": 9.074, "beta": 92.15}, "sites": [["Ba", "2a", 0, 0, 0], ["Cu", "4i", 0.3639, 0, 0.7217], ["Mn", "2c", 0, 0, 0.5], ["Cl", "4i", 0.2612, 0, 0.501], ["Cl", "4i", 0.3244, 0, 0.9601], ["Cl", "8j", -0.0003, 0.2329, 0.7095]], "relaxed_in": "r²SCAN+U+rVV10 (U = 1.7 eV on Mn)", "starting_structure": "a calculated one from the Alexandria database"}, "ground_state": {"method": "r²SCAN+U+rVV10", "program": "dft", "energy_above_hull_meV_per_atom": 93, "magnetic_order": "ferrimagnetic", "kind_of_order_is_decided_in_this_method": false}, "notes_on_the_results": {"notes": ["Every transition is moved up by 1.41 eV, which makes the least direct gap 1.61 eV, as in HSE06. The band gap in HSE06 is 1.48 eV, and without phonons nothing is absorbed between the two.", "The transition across r²SCAN+U+rVV10's least direct gap, at the zone-boundary point k = (0, 0, 0.5), is weak: its Kane energy 2|p|²/m is 0.12 eV, as a mean over polarisations. No transition at that point up to 3.0 eV higher has a mean Kane energy of 1 eV.", "Some polarisation reaches 1 per μm at 1.61 eV, and at 1.84 eV all of them do, a spread of 0.23 eV. The first polarisation lies along b and the last at 30° from c, 90° apart.", "Up to 9 eV, the mean ε₂, smoothed by 0.1 eV, has peaks of 6.4 at 2.0 eV, 1.2 at 4.1 eV, 0.75 at 5.3 eV and 2.9 at 8.8 eV.", "Light of 589 nm lies above the direct gap, so the index there is the real part of a complex one, which we haven't tested and which can change fast with the wavelength. The mean index doesn't rise from 656 nm to 486, where it is 2.71 and 1.62, so it has no Abbe number.", "The mean indices, the absorption, its onsets and the efficiency are from n and k averaged over the three principal polarisations, whose permittivities are the eigenvalues of the complex tensor. The electronic permittivity is the mean of those eigenvalues in the static limit, and so needn't be the mean index squared. At 589 nm the three polarisations have indices of 1.28, 1.56 and 1.89, and coefficients 4πk/λ of 62, 21 and 5.9 per μm. The onsets that are given for single polarisations are for linear ones, which needn't be these. Where the polarisations differ much, a real film or powder can be far from their mean, depending on its grains' size and orientation. Strong transitions at lower photon energies push at least one polarisation's ε₁ near or below zero there. Local fields and those transitions' lifetimes would move and weaken that resonance, so the values at this wavelength are only rough.", "Sunlight (AM1.5G) offers 29.6 mA/cm² above the band gap of 1.48 eV, of which a film 500 nm thick on a mirror, with no reflection at its front, absorbs 25.0 by direct transitions. With only the radiative loss of a perfect absorber with that gap, a film's efficiency would be 27.2%. That is as uncertain as the absorption near the edge.", "The shift exceeds the gap that it corrects, so the strength of the absorption near the edge is uncertain. Where that absorption is strong, the index is uncertain too, even at long wavelengths. In a magnet one shift for all transitions is crude, and those within an ion's own shell, which colour many such crystals, are missing.", "The remaining notes are on the crystal's structure and ground state.", "The magnetic order is undecided, since the lowest states are too close to rank with confidence.", "The gap depends on the order: in r²SCAN+U+rVV10 and on the same k-points, another state, with opposed spins and no net moment, has a gap that is 0.05 eV wider.", "The crystal has moments on Cu, which has no U, and in our tests on such compounds so narrow a gap in r²SCAN+U+rVV10 was typically a seventh of HSE06's."]}, "run_times": {"this_property": ["HSE06 single point with band energies (12 atoms, 30 k-points, bands at 5 k-points, spin-polarised): 60 s on 16 vCPUs (Intel Xeon).", "r²SCAN+U+rVV10 single point with independent-particle optics (12 atoms, 128 k-points, 32-point k-mesh for the optics, 127 bands, k·p interpolation between the k-points, spin-polarised): 58 s on 16 vCPUs (Intel Xeon).", "r²SCAN+U+rVV10 single point with independent-particle optics (12 atoms, 128 k-points, 1 k-point for the optics, 26 empty bands, spin-polarised): 49 s on 16 vCPUs (Intel Xeon).", "Together these used 45 vCPU-minutes."]}}